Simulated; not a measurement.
{"formula": "LaRh2Ga2", "space_group": "I4/mmm", "property": "orbital make-up of the electronic states", "method": {"name": "r²SCAN, with Löwdin's projections of the states", "program": "our DFT code", "known_error": "In our tests on 61 crystals, our DFT code and VASP agreed within 0.05 eV on a centre and 1 point on a share nine times in ten, but another choice of orbitals often changes a share by 10 to 60% of itself, and typically moves a centre by 0.1 eV, or by 0.3 for an early metal's d and 0.7 for a metal's p."}, "notes": ["Our DFT code projects the states on free atoms' orbitals, made orthogonal by Löwdin's method, and our own script averages over energy, so counts and shares are approximate.", "A shell's centre is the mean energy of the middle 80% of its filled states, over all its element's atoms, and its marks are the means around their 10% and 90% points. Its count includes its share of the bonds, so a formally empty shell has one too.", "Energies are from the Fermi level, and states are counted down to −12 eV, or −17 for La 5d, Ga 4s and Ga 4p. A shell may have gaps between its marks, so its centre is a mean and needn't be a level. Weight in a distant band can pull a mark far out, and the centre too.", "Densities of states are of both spins, and are converged to about 5%, except beside narrow peaks and in dips. Those at the Fermi level are averaged over about 0.1 eV, so beside a steep edge they take in its tail.", "The rest of the states lies in shells that aren't named, such as most elements' outer s, or in no orbital, as between the atoms. Most metals' empty p shells aren't projected on, so their neighbours' counts and shares take in part of that weight.", "The d shell of La is wide enough to take in part of the neighbours' states, so its weight in the filled states and at the Fermi level can be too high.", "The f shell of La is empty in the free atom, so its count is mixed in from other states, and its weight in the filled states and at the Fermi level depends much on the projection."], "values": {"filled_shells": {"La 5d": {"electrons_per_atom": 2.0, "centre_eV": -2.67, "lower_mark_eV": -6.8, "upper_mark_eV": -0.3}, "La 4f": {"electrons_per_atom": 0.2, "centre_eV": -1.93, "lower_mark_eV": -4.5, "upper_mark_eV": -0.3}, "Rh 4d": {"electrons_per_atom": 8.3, "centre_eV": -2.56, "lower_mark_eV": -4.3, "upper_mark_eV": -1.4}, "Ga 4s": {"electrons_per_atom": 1.1, "centre_eV": -6.94, "lower_mark_eV": -8.2, "upper_mark_eV": -3.1}, "Ga 4p": {"electrons_per_atom": 2.1, "centre_eV": -2.8, "lower_mark_eV": -5.4, "upper_mark_eV": -0.6}}, "states_at_the_fermi_level_per_eV_per_atom": 0.43, "mean_states_per_eV_per_atom_in_ranges_from_the_fermi_level": {"−1.5 to 0 eV": 0.56, "−0.3 to 0 eV": 0.47, "0 to 0.3 eV": 0.47, "0 to 1.5 eV": 0.64}, "shares_at_the_fermi_level_percent": {"La 5d": 33, "Ga 4p": 30, "Rh 4d": 22, "Ga 4s": 4, "La 4f": 3, "the rest": 7}, "states_at_the_fermi_level_per_eV_per_atom_of_its_element": {"La 5d": 0.71, "La 4f": 0.072, "Rh 4d": 0.24, "Ga 4s": 0.047, "Ga 4p": 0.32}}, "structure": {"cell": {"a": 4.313, "c": 10.117}, "sites": [["La", "2a", 0, 0, 0], ["Rh", "4d", 0, 0.5, 0.25], ["Ga", "4e", 0, 0, 0.3677]], "relaxed_in": "r²SCAN", "starting_structure": "a calculated one from the Alexandria database"}, "ground_state": {"method": "r²SCAN", "program": "our DFT code", "energy_above_hull_meV_per_atom": 0, "magnetic_order": "none"}, "notes_on_the_results": {"notes": ["Within 1.5 eV of the Fermi level the density of states, per eV and atom and averaged over about 0.1 eV, is highest (1.40) at the lower end of that range. Within 1.5 eV of the Fermi level it is lowest (0.24) at −0.70 eV."]}, "run_times": {"this_property": ["Our DFT code, r²SCAN single point with density of states (5 atoms, 9×9×9 k-mesh, 17×17×17 k-mesh for the density of states): 34 s on 4 vCPUs (AMD EPYC)."]}}